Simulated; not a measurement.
{"formula": "NiPd2Sb4", "space_group": "C2/m", "property": "relaxed structure and formation energy", "method": {"name": "r²SCAN", "program": "dft", "known_error": "On compounds other than oxides and halides in our tests, it missed measured formation enthalpies by 0.06 eV per atom and volumes by 1.6% on average. Its competing phases and elements may have used any of our builds. Put on one zero, their energies agreed within 0.13 meV per atom in nine of ten, but about one magnetic run in fifty ended in another state."}, "notes": ["A learned potential took the relaxation's first steps, and DFT finished it. No distortion of lower symmetry was looked for, except any that an order of spins or orbitals brings, so the crystal may be unstable against one.", "The values with spin–orbit coupling rest on a further run, with no atom moved. All the others leave it out.", "The hull is built from a list of measured and predicted phases of these elements, in the same method. Most of those were relaxed by a learned potential and then loosely by DFT, which in a few left the potential's cell as it was.", "In our tests the cohesive energies of 22 transition metals missed by 0.4 eV per atom on average, and a compound carries its elements' errors in proportion.", "The states at the Fermi level are averaged over about 0.1 eV.", "A label such as Sb1 counts that element's sites, in the structure's order.", "Our list of phases has no other structure of this formula, so none was compared."], "structure": {"cell": {"a": 12.537, "b": 3.992, "c": 6.849, "beta": 121.43}, "sites": [["Ni", "2a", 0, 0, 0], ["Pd", "4i", 0.2612, 0, 0.2774], ["Sb", "4i", 0.1056, 0, 0.4434], ["Sb", "4i", 0.379, 0, 0.0371]], "relaxed_in": "r²SCAN", "before_relaxation": {"source": "a calculated one from the Alexandria database", "space_group": "C2/m", "cell": {"a": 12.645, "b": 4.035, "c": 6.888, "beta": 121.66}, "sites": [["Ni", "2a", 0, 0, 0], ["Pd", "4i", 0.2598, 0, 0.2761], ["Sb", "4i", 0.1055, 0, 0.4452], ["Sb", "4i", 0.3796, 0, 0.0393]]}}, "values": {"formation_energy_eV_per_atom": -0.308, "energy_above_hull_meV_per_atom": 35, "cohesive_energy_eV_per_atom": 3.6, "band_gap_eV": 0.0, "states_at_fermi_level_per_eV_per_atom": 0.41, "unenhanced_sommerfeld_coefficient_mJ_per_K2_per_mol_of_atoms": 0.96, "density_g_per_cm3": 8.61, "volume_Å3_per_atom": 20.89, "magnetic_order": "none", "formation_energy_with_spin_orbit_eV_per_atom": -0.303, "band_gap_with_spin_orbit_eV": 0.0, "states_at_fermi_level_with_spin_orbit_per_eV_per_atom": 0.41, "dimensions_of_bonding": 3, "is_polar": false, "nearest_neighbours_Å": {"Ni–Sb": 2.6, "Pd–Sb": 2.66}, "neighbours": {"Ni": "6 Sb at 2.60 Å and 2 Pd at 2.80 Å", "Pd": "6 Sb (2 at 2.66, 2 at 2.72 and 2 at 2.79 Å) and 1 Ni at 2.80 Å", "Sb1": "1 Ni at 2.60 Å, 3 Pd (2 at 2.66 and 1 at 2.72 Å) and 1 Sb at 3.12 Å", "Sb2": "2 Ni at 2.60 Å and 3 Pd (1 at 2.72 and 2 at 2.79 Å)"}, "shortest_distances_of_other_pairs_Å": {"Pd–Pd": 3.78, "Ni–Ni": 3.99}, "lowest_mixture_of_other_formulas": [{"formula": "PdSb2", "space_group": "Pa-3", "share_of_atoms": 0.429, "formation_energy_eV_per_atom": -0.344, "structure_is_from": "the Materials Project"}, {"formula": "NiSb", "space_group": "P6_3/mmc", "share_of_atoms": 0.286, "formation_energy_eV_per_atom": -0.255, "structure_is_from": "the Materials Project"}, {"formula": "PdSb", "space_group": "P6_3/mmc", "share_of_atoms": 0.286, "formation_energy_eV_per_atom": -0.429, "structure_is_from": "the Materials Project"}], "energy_above_that_mixture_meV_per_atom": 35}, "notes_on_the_results": {"notes": ["The formation energy is relative to ferromagnetic fcc Ni, fcc Pd (ferromagnetic in r²SCAN, unlike the real metal; the moments lower that metal by about 10 meV per Pd atom) and rhombohedral Sb.", "No lower state came from starting with parallel or opposed spins."]}, "run_times": {"relaxation_and_ground_state": ["The learned potential PET-OMat, first guess at the structure, which DFT may not use (7 atoms): 10 s on 4 vCPUs (AMD EPYC).", "r²SCAN single point, 9 runs (7 atoms): from 11 s (240 k-points, light settings) to 21 s (225 k-points, spin-polarised, light settings) on 4 vCPUs (AMD EPYC), summing to 2.3 min.", "r²SCAN single point, 6 runs: from 11 s (7 atoms, 648 k-points) to 23 s (14 atoms, 120 k-points, spin-polarised, light settings) on 16 vCPUs, summing to 1.7 min.", "r²SCAN relaxation, 2 runs (7 atoms): 14 s (288 k-points, 6 steps) and 17 s (648 k-points, 4 steps) on 16 vCPUs (AMD EPYC).", "r²SCAN single point with band energies (7 atoms, 300 k-points, bands at 422 k-points): 13 s on 16 vCPUs (AMD EPYC).", "r²SCAN single point with density of states (7 atoms, 135 k-points, 1,080-point k-mesh for the density of states): 12 s on 16 vCPUs (AMD EPYC).", "r²SCAN+SOC single point with density of states (7 atoms, 135 k-points, 1,080-point k-mesh for the density of states): 32 s on 16 vCPUs (AMD EPYC).", "Together these used 60 vCPU-minutes."]}}